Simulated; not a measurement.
{"formula": "RhPd2Pt6", "space_group": "C2/m", "property": "magnetic ordering temperature, exchange couplings and magnons", "method": {"name": "r²SCAN linear response, with a classical Monte Carlo", "program": "The DFT code and UppASD 6.0.2"}, "notes": ["The spins are turned slightly, with all the electrons free to relax, and the energy is mapped on E = −Σ J e·e over pairs of unit vectors, so a positive J favours parallel spins.", "The Curie–Weiss temperature is much rougher than an ordering temperature, and can have the wrong sign where couplings compete.", "A coupling's neighbours are the number of such pairs that an atom of its first site has, on average.", "An element's sites are numbered as they come in the structure.", "The values leave out spin–orbit coupling.", "The remaining notes are on the crystal's structure and ground state.", "The magnetic orders were compared without spin–orbit coupling, which is strong on Rh, and can change which is lowest.", "r²SCAN can give a metal moments that are too large, or that the real one lacks, and can choose the wrong order."], "caution": "Some of these results are doubtful; see the notes after them.", "structure": {"cell": {"a": 14.381, "b": 2.769, "c": 8.328, "beta": 124.9}, "sites": [["Rh", "2a", 0, 0, 0], ["Pd", "4i", 0.3346, 0, 1], ["Pt", "4i", 0.0012, 0, 0.6705], ["Pt", "4i", 0.3329, 0, 0.3323], ["Pt", "4i", 0.3358, 0, 0.6722]], "relaxed_in": "r²SCAN", "starting_structure": "a calculated one from the Alexandria database"}, "values": {"curie_temperature_K": 389, "mean_field_temperature_K": 668, "curie_weiss_temperature_K": 516, "model_keeps_the_order": true, "magnon_bandwidth_meV": 875, "mean_spins_with_what_they_induce_μB": {"Rh": 1.28, "Pd": 0.45, "Pt1": 0.42, "Pt2": 0.44, "Pt3": 0.43}, "chief_couplings": [{"pair": "Pd–Pt3", "distance_Å": 2.74, "neighbours": 1, "J_meV": 10.8}, {"pair": "Rh–Pt3", "distance_Å": 2.75, "neighbours": 4, "J_meV": 22.9}, {"pair": "Rh–Pd", "distance_Å": 2.75, "neighbours": 4, "J_meV": 23.8}, {"pair": "Rh–Pt1", "distance_Å": 2.75, "neighbours": 2, "J_meV": 20.5}, {"pair": "Pd–Pt1", "distance_Å": 2.76, "neighbours": 2, "J_meV": 10.5}, {"pair": "Pt1–Pt3", "distance_Å": 2.76, "neighbours": 2, "J_meV": 9.2}, {"pair": "Pt1–Pt2", "distance_Å": 2.77, "neighbours": 2, "J_meV": 10.4}, {"pair": "Pt1–Pt2", "distance_Å": 2.81, "neighbours": 2, "J_meV": 8.9}, {"pair": "Pd–Pt2", "distance_Å": 2.78, "neighbours": 3, "J_meV": 11.0}, {"pair": "Rh–Rh", "distance_Å": 2.77, "neighbours": 2, "J_meV": 30.6}]}, "ground_state": {"method": "r²SCAN", "program": "dft", "energy_above_hull_meV_per_atom": 21, "magnetic_order": "ferromagnetic"}, "notes_on_the_results": {"notes": ["In this calculation it is a metal.", "All of one atom's couplings add up to: Rh +232, Pd +154, Pt1 +120, Pt2 +130, Pt3 +139 meV. The model fades them out between 12 and 24 Å, and each sum is of the faded ones, though the chief couplings are given whole. Couplings that aren't listed change these sums markedly.", "In the model this order is stable against every small turn, so no spiral, canting or other order lies lower. But the DFT code, with all the couplings that its k-mesh gives and none faded out, warned that the order is unstable. So it is doubtful that the order holds, though the model keeps it.", "Pairs with the small moments of Pd, Pt1, Pt2 and Pt3 carry 94% of the couplings. Such moments change their size as they turn, which the model leaves out, so the temperatures are rough. Couplings that oppose this order cancel 36% of those that favour it. The Monte Carlo's figure is sensitive to errors in that share.", "The magnons are from linear spin-wave theory without anisotropy, and the stiffness D of ħω = Dq² is 151 meV Å², the geometric mean of three principal values that run from 94 to 290. That is an exchange stiffness A of 2.1 pJ/m. But the long waves depend too much on distant couplings for that to be given as a value. The higher magnons would be broadened by the electrons' spin flips.", "The response is on a k-mesh of 648 points, with a smearing of 0.1 eV.", "A metal's distant couplings converge slowly. In our test on 142 metals of up to 16 atoms, by the force theorem, a k-mesh 1.5 times as fine, with the couplings faded out by 36 Å, changed the mean-field temperature by a median 1%. It changed those stiffnesses and magnon speeds that we would give as values by a median 3%, and one in ten by over 14%, and it reversed the order's stability against small turns in 9 of the metals."]}, "run_times": {"this_property": ["r²SCAN single point (9 atoms, 120 k-points, spin-polarised, light settings): 22 s on 4 vCPUs (Intel Xeon).", "r²SCAN single point with exchange couplings (9 atoms, 648 k-points, spin-polarised): 25 min on 16 vCPUs (Intel Xeon).", "UppASD, classical Heisenberg Monte Carlo temperature scan with the model's ground state and spin waves (9 spins and 17,364 couplings per cell, supercells of some thousands of spins): 20 min on 4 vCPUs (Intel Xeon).", "Together these used 8.1 vCPU-hours."]}}